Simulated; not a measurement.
{"material": "YZn on SiGe(001)", "family": "metallic compounds on silicon and germanium", "design": {"semiconductor": "SiGe", "face": "(001)", "contact": "YZn"}, "name": "YZn on SiGe(001)", "semiconductor": "SiGe", "semiconductor_face": "(001)", "contact": "YZn", "contact_structure": "relaxed from COD 1541248", "contact_space_group": "Pm-3m", "spin": "none, so any magnetic order is left out", "terminating_element": null, "segregated_element": null, "method": "Periodic cells of alternating semiconductor and contact, each with two interfaces and its own orientation of the contact, which takes the strain. The learned potential PET-MAD chose each cell's endings and arrangement. Our DFT code then relaxed all but the semiconductor's middle in r²SCAN (PAW, 480 eV). A barrier joins r²SCAN's Fermi level to the bulk's HSE06 band edges through the electrostatic potential in that middle, with spin–orbit coupling in the valence edge. It and the interface energy are means of the cell's two interfaces. The interface energy is against the bulk semiconductor and the strained contact, whose strain energy is the learned potential's, at the chemical potentials given, and against the pure element for any added atoms. A relaxation has settled once its forces are under 0.12 eV/Å and the next step promises under 0.03 eV, or once they are under 0.35 eV/Å and two steps have gained under 0.03 eV.", "check_against_measurements": {"summary": "This method failed its comparison with measurements on such contacts. Against published barriers of 12 compound contacts on Si and Ge, half of them sputtered nitrides and most with one reading, it was 0.30 eV off (root mean square). The difference between two contacts was 0.36 eV off, which is worse than the 0.26 eV of predicting none, and had the right sign in only 7 of 18 pairs that differ by 0.2 eV or more. Three of the nitrides, including the worst miss, had an amorphous layer at the interface, which the calculation lacks, but it fails without them too. SiGe and interface energies are unchecked. So these values are this method's, and aren't known to be a real contact's.", "properties": {}}, "notes": ["every interface is clean and at 0 K; the search lets the outer 3 to 4 Å of each crystal mix, which for a reactive metal can take up most or all of the contact, as that may be only 11 Å thick", "the search is short and can miss the lowest arrangement, and the barriers have no image lowering or band bending", "the k-mesh is shifted to leave out the zone's centre, so states at a band's very edge aren't sampled; a negative barrier means that the Fermi level lies in the band, and its size is rough", "VASP supplied the band edges' small steps from the k-mesh to the true extrema, and the spin–orbit shift", "SiGe is an ordered crystal, which stands for the alloy with equal parts"], "caution": "Some of these results are doubtful; see the notes after them.", "electron_barrier_eV": 0.54, "hole_barrier_eV": 0.5, "hse06_band_gap_eV": 1.03, "interface_energy_J_per_m2": -0.63, "values_are": "means over the cells", "cells_without_a_result": 0, "barrier_standard_error_eV": 0.14, "barrier_standard_error_is": "from the 0.14 eV by which such a contact's cells usually scatter", "chemical_potentials_against_the_elements_eV": {"Si": 0.01, "Ge": 0.01, "Y": -0.41, "Zn": -0.41}, "cells": [{"contact_face": "(100)", "contact_strains_percent": [-1.7, -1.7], "area_angstrom2": 61.5, "formula": "Ge36Si36Y26Zn20", "electron_barrier_eV": 0.54, "hole_barrier_eV": 0.5, "interface_energy_J_per_m2": -0.63, "k_mesh": [4, 4, 1], "largest_force_eV_per_angstrom": 0.083, "relaxation_settled": true, "thickest_mixed_layer_angstrom": 3.3, "contact_atoms": 46, "contact_atoms_over_3.6_angstrom_from_the_semiconductors": 21, "structure_from_the_learned_potential": {"lattice_angstrom": [[7.841, 0.0, 0.0], [0.0, 7.841, 0.0], [-3.025, 1.745, 41.362]], "species": ["Zn", "Zn", "Zn", "Zn", "Zn", "Y", "Si", "Si", "Y", "Y", "Y", "Si", "Si", "Y", "Y", "Ge", "Ge", "Ge", "Ge", "Si", "Si", "Si", "Si", "Ge", "Ge", "Ge", "Ge", "Si", "Si", "Si", "Si", "Ge", "Ge", "Ge", "Ge", "Si", "Si", "Si", "Si", "Ge", "Ge", "Ge", "Ge", "Si", "Si", "Si", "Si", "Ge", "Ge", "Ge", "Ge", "Si", "Si", "Si", "Si", "Ge", "Ge", "Ge", "Ge", "Si", "Si", "Si", "Si", "Ge", "Ge", "Ge", "Ge", "Si", "Si", "Si", "Si", "Ge", "Ge", "Ge", "Ge", "Si", "Si", "Y", "Si", "Si", "Ge", "Ge", "Y", "Y", "Y", "Y", "Ge", "Zn", "Ge", "Zn", "Zn", "Zn", "Zn", "Y", "Y", "Y", "Y", "Y", "Zn", "Zn", "Zn", "Zn", "Zn", "Y", "Y", "Y", "Y", "Y", "Zn", "Zn", "Zn", "Zn", "Zn", "Y", "Y", "Y", "Y", "Y"], "cartesian_positions_angstrom": [[-0.313, 6.463, -16.065], [6.514, 2.042, -15.915], [1.183, 3.58, -15.867], [2.983, 0.463, -15.257], [6.853, 4.195, -14.897], [4.894, 6.218, -14.373], [7.055, 0.316, -14.274], [3.028, 4.075, -14.392], [1.106, 6.059, -13.642], [4.946, 2.179, -13.431], [1.093, 2.195, -13.146], [3.384, -0.133, -12.315], [6.401, 4.583, -12.583], [3.601, 4.798, -11.421], [6.373, 7.302, -11.274], [1.403, 6.802, -10.748], [3.86, 1.876, -10.66], [7.894, 1.999, -10.385], [8.277, 4.437, -11.1], [2.035, 1.927, -9.036], [5.813, 1.92, -9.125], [5.09, 5.848, -9.045], [2.642, 5.971, -8.794], [5.839, -0.041, -7.702], [2.047, 7.905, -7.522], [1.98, 3.93, -7.66], [5.773, 3.911, -7.706], [3.893, 3.896, -6.219], [3.978, 0.03, -6.18], [-0.04, 3.937, -6.321], [-0.016, -0.025, -6.284], [3.921, 5.881, -4.852], [3.921, 1.96, -4.852], [0.0, 5.881, -4.852], [0.0, 1.96, -4.852], [5.881, 1.96, -3.465], [5.881, 5.881, -3.465], [1.96, 1.96, -3.465], [1.96, 5.881, -3.465], [5.881, 3.921, -2.079], [5.881, 0.0, -2.079], [1.96, 3.921, -2.079], [1.96, 0.0, -2.079], [0.0, 0.0, -0.693], [0.0, 3.921, -0.693], [3.921, 0.0, -0.693], [3.921, 3.921, -0.693], [0.0, 1.96, 0.693], [0.0, 5.881, 0.693], [3.921, 1.96, 0.693], [3.921, 5.881, 0.693], [1.96, 5.881, 2.079], [1.96, 1.96, 2.079], [5.881, 5.881, 2.079], [5.881, 1.96, 2.079], [1.96, 0.0, 3.465], [1.96, 3.921, 3.465], [5.881, 0.0, 3.465], [5.881, 3.921, 3.465], [3.921, 3.921, 4.852], [3.921, 0.0, 4.852], [7.841, 3.921, 4.852], [7.841, 0.0, 4.852], [3.888, 5.886, 6.254], [3.873, 1.963, 6.221], [7.87, 5.878, 6.266], [7.931, 1.953, 6.229], [5.9, 2.033, 7.448], [5.869, 6.02, 7.603], [1.991, 1.835, 7.751], [1.961, 5.904, 7.742], [5.702, 0.234, 8.909], [5.861, 3.952, 8.86], [2.067, -0.063, 9.299], [2.003, 3.854, 9.069], [7.668, 0.142, 10.294], [7.742, 3.918, 10.345], [4.396, 6.477, 10.752], [4.04, 3.585, 10.41], [4.121, 1.578, 11.656], [7.415, 5.974, 11.652], [7.698, 2.038, 11.883], [1.845, 0.144, 12.641], [2.022, 3.977, 12.495], [5.703, 3.908, 12.915], [5.918, 0.181, 13.536], [3.815, 6.052, 13.653], [0.068, 5.66, 14.046], [3.743, 2.074, 14.049], [0.059, 2.318, 14.585], [1.903, 6.595, 15.222], [3.36, 4.19, 15.311], [5.979, 5.33, 15.419], [4.061, 6.421, 16.986], [0.679, 4.409, 16.743], [5.56, 2.643, 16.538], [2.347, 1.508, 16.469], [7.415, 7.666, 16.713], [6.317, 5.254, 18.461], [3.272, 3.8, 18.362], [0.008, 2.184, 18.601], [4.87, 0.75, 18.614], [1.614, 6.778, 18.576], [3.996, 6.089, 20.352], [0.929, 4.509, 20.467], [5.562, 3.052, 20.333], [2.421, 1.362, 20.182], [7.062, 7.62, 20.355], [6.459, 5.272, 22.284], [3.277, 3.621, 22.158], [0.042, 2.146, 22.061], [4.739, 0.702, 22.145], [1.537, 6.954, 22.137], [3.9, 6.072, 23.629], [0.871, 4.649, 24.356], [5.731, 2.792, 23.996], [2.261, 1.558, 23.875], [7.213, 7.631, 24.082]]}, "structure_relaxed_in_r2scan": {"lattice_angstrom": [[7.841, 0.0, 0.0], [0.0, 7.841, 0.0], [-3.035, 1.679, 41.397]], "species": ["Zn", "Zn", "Zn", "Zn", "Zn", "Y", "Si", "Si", "Y", "Y", "Y", "Si", "Si", "Y", "Y", "Ge", "Ge", "Ge", "Ge", "Si", "Si", "Si", "Si", "Ge", "Ge", "Ge", "Ge", "Si", "Si", "Si", "Si", "Ge", "Ge", "Ge", "Ge", "Si", "Si", "Si", "Si", "Ge", "Ge", "Ge", "Ge", "Si", "Si", "Si", "Si", "Ge", "Ge", "Ge", "Ge", "Si", "Si", "Si", "Si", "Ge", "Ge", "Ge", "Ge", "Si", "Si", "Si", "Si", "Ge", "Ge", "Ge", "Ge", "Si", "Si", "Si", "Si", "Ge", "Ge", "Ge", "Ge", "Si", "Si", "Y", "Si", "Si", "Ge", "Ge", "Y", "Y", "Y", "Y", "Ge", "Zn", "Ge", "Zn", "Zn", "Zn", "Zn", "Y", "Y", "Y", "Y", "Y", "Zn", "Zn", "Zn", "Zn", "Zn", "Y", "Y", "Y", "Y", "Y", "Zn", "Zn", "Zn", "Zn", "Zn", "Y", "Y", "Y", "Y", "Y"], "cartesian_positions_angstrom": [[-0.271, 6.608, -16.093], [6.569, 2.036, -15.907], [1.227, 3.601, -15.881], [2.911, 0.468, -15.351], [6.889, 4.207, -14.909], [4.885, 6.207, -14.402], [7.008, 0.305, -14.196], [3.013, 4.083, -14.335], [1.098, 6.056, -13.65], [4.911, 2.152, -13.468], [1.059, 2.224, -13.19], [3.336, -0.152, -12.321], [6.429, 4.542, -12.595], [3.612, 4.762, -11.42], [6.343, 7.314, -11.299], [1.39, 6.811, -10.74], [3.853, 1.828, -10.664], [7.936, 1.956, -10.4], [8.263, 4.448, -11.088], [2.046, 1.905, -9.018], [5.839, 1.913, -9.131], [5.086, 5.875, -9.033], [2.646, 5.975, -8.778], [5.834, -0.039, -7.689], [2.043, 7.897, -7.502], [1.995, 3.921, -7.667], [5.775, 3.93, -7.728], [3.908, 3.896, -6.224], [3.979, 0.03, -6.165], [-0.036, 3.935, -6.328], [-0.019, -0.026, -6.27], [3.921, 5.881, -4.852], [3.921, 1.96, -4.852], [0.0, 5.881, -4.852], [0.0, 1.96, -4.852], [5.881, 1.96, -3.465], [5.881, 5.881, -3.465], [1.96, 1.96, -3.465], [1.96, 5.881, -3.465], [5.881, 3.921, -2.079], [5.881, 0.0, -2.079], [1.96, 3.921, -2.079], [1.96, 0.0, -2.079], [0.0, 0.0, -0.693], [0.0, 3.921, -0.693], [3.921, 0.0, -0.693], [3.921, 3.921, -0.693], [0.0, 1.96, 0.693], [0.0, 5.881, 0.693], [3.921, 1.96, 0.693], [3.921, 5.881, 0.693], [1.96, 5.881, 2.079], [1.96, 1.96, 2.079], [5.881, 5.881, 2.079], [5.881, 1.96, 2.079], [1.96, 0.0, 3.465], [1.96, 3.921, 3.465], [5.881, 0.0, 3.465], [5.881, 3.921, 3.465], [3.921, 3.921, 4.852], [3.921, 0.0, 4.852], [7.841, 3.921, 4.852], [7.841, 0.0, 4.852], [3.884, 5.89, 6.257], [3.876, 1.964, 6.226], [7.862, 5.878, 6.261], [7.931, 1.954, 6.233], [5.905, 2.015, 7.458], [5.868, 6.03, 7.604], [1.991, 1.855, 7.752], [1.948, 5.925, 7.731], [5.698, 0.232, 8.946], [5.848, 3.948, 8.852], [2.104, -0.04, 9.297], [1.978, 3.884, 9.07], [7.704, 0.127, 10.253], [7.707, 3.953, 10.349], [4.378, 6.48, 10.765], [4.029, 3.598, 10.406], [4.075, 1.637, 11.663], [7.392, 6.003, 11.675], [7.617, 2.024, 11.89], [1.817, 0.154, 12.604], [1.98, 3.972, 12.453], [5.662, 3.921, 12.967], [5.785, 0.19, 13.597], [3.733, 6.045, 13.617], [0.066, 5.78, 14.063], [3.625, 2.077, 14.036], [0.061, 2.202, 14.562], [1.953, 6.574, 15.268], [3.444, 4.175, 15.292], [6.031, 5.315, 15.447], [4.123, 6.31, 17.059], [0.745, 4.366, 16.732], [5.623, 2.688, 16.614], [2.441, 1.416, 16.548], [7.41, 7.706, 16.688], [6.448, 5.231, 18.484], [3.231, 3.752, 18.447], [0.036, 2.215, 18.631], [4.853, 0.74, 18.604], [1.606, 6.753, 18.592], [4.023, 6.058, 20.376], [0.958, 4.506, 20.496], [5.564, 3.076, 20.312], [2.447, 1.323, 20.2], [7.035, 7.625, 20.33], [6.45, 5.272, 22.261], [3.292, 3.607, 22.14], [0.058, 2.098, 21.997], [4.722, 0.7, 22.162], [1.544, 6.958, 22.108], [3.893, 6.072, 23.649], [0.906, 4.664, 24.42], [5.759, 2.821, 23.896], [2.237, 1.571, 23.884], [7.194, 7.641, 23.993]]}}], "notes_on_the_results": {"notes": ["the chemical potentials given are in the middle of the range that the two crystals allow; the search could add or remove atoms at those, as if from a reservoir, and the interface energy includes what that gained; had the two crystals been their only source, with pure elements left over, the same cells would give about −0.3 J/m², or less if those elements reacted in turn", "in its cell the two crystals have mixed, so the interface isn't abrupt: the barrier there is that of the mixed layer found, and not of the contact's own crystal and face, and the interface energy includes the heat of that reaction, as far as this thin cell and short search let it go"]}, "run_times": ["structure search with the learned potential PET-MAD (118 atoms): 532 s on 16 vCPUs (AMD EPYC).", "r²SCAN relaxation in our DFT code (118 atoms): 88 s on 16 vCPUs (AMD EPYC).", "r²SCAN single point in our DFT code (118 atoms): 532 s on 16 vCPUs (AMD EPYC)."]}